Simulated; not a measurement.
{"formula": "Co5CuAl6", "space_group": "Cmmm", "property": "Bader charges", "method": {"name": "r²SCAN, with Bader's analysis of the density", "program": "our DFT code", "known_error": "In our tests on over 100 crystals, our DFT code's and VASP's mean charges of an element differed by 0.01 e in the median, and by about 0.3 e at most, in perchlorates, where our DFT code's match a calculation with all the electrons."}, "notes": ["Sites are numbered by element in the order of the structure's list, and are given only where an element's atoms differ by 0.05 e or more.", "A Bader charge is not an oxidation state: in a salt it's usually smaller, and in an alloy it also counts how the atoms share the space.", "Our own script averages the atoms' charges, and gives any maximum of the density on a bond between two like atoms of a non-metal or metalloid to those atoms.", "Electrons between the atoms, as in an electride, count as an atom's unless the density has a maximum there.", "The remaining notes are on the crystal's structure and ground state.", "r²SCAN puts the magnetic metals Cr, Fe and Co too low in energy beside many of their compounds, so one that has been made can seem unstable, most of all where that element is among its competing phases.", "r²SCAN can give a metal moments that are too large, or that the real one lacks, and can choose the wrong order."], "caution": "The crystal's structure or ground state is in some doubt; see the notes after the results.", "values": {"mean_charges_e": {"Co": -2.03, "Cu": -1.43, "Al": 1.93}, "charges_of_unlike_sites_e": {"Co1": -1.92, "Co2": -2.23, "Co3": -1.88}, "mean_basin_volumes_Å3": {"Co": 18.2, "Cu": 16.7, "Al": 5.5}}, "structure": {"cell": {"a": 4.077, "b": 12.239, "c": 5.639}, "sites": [["Co", "2a", 0, 0, 0], ["Co", "4i", 0, 0.3344, 0], ["Co", "4j", 0, 0.3355, 0.5], ["Cu", "2d", 0, 0, 0.5], ["Al", "4l", 0, 0.5, 0.2403], ["Al", "8n", 0, 0.1701, 0.2448]], "relaxed_in": "r²SCAN", "starting_structure": "a calculated one from the Alexandria database"}, "ground_state": {"method": "r²SCAN", "program": "our DFT code", "energy_above_hull_meV_per_atom": 17, "magnetic_order": "ferrimagnetic", "kind_of_order_is_decided_in_this_method": false}, "notes_on_the_results": {"notes": ["The remaining notes are on the crystal's structure and ground state.", "The magnetic order is undecided, since the lowest states are too close to rank with confidence."]}, "run_times": {"this_property": ["Our DFT code, r²SCAN single point with Bader charges (12 atoms, 576 k-points, spin-polarised): 62 s on 16 vCPUs (AMD EPYC)."]}}